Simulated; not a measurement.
{"formula": "AgBiOTe", "space_group": "P4/nmm", "property": "effective masses", "method": {"name": "r²SCAN without spin–orbit coupling or phonons, as the bare bands' conductivity masses, averaged over each edge's carriers at 300 K", "program": "The DFT code and BoltzTraP2 26.3.1"}, "notes": ["A carrier's mass is the harmonic mean over directions.", "The distance to the next band is the least at one k-point, among the states within 0.1 eV of the edge.", "Spin–orbit coupling on its heavy atoms can change the masses markedly.", "Coordinates of k are in the reciprocal axes of the conventional cell.", "The remaining notes are on the crystal's structure and ground state.", "The ground state's two gaps alone don't show whether spin–orbit coupling has inverted the bands.", "r²SCAN puts Cu's and Ag's filled d levels too high, so such a compound's gap is typically 0.6 to 1.1 eV too narrow, and can close.", "With spin–orbit coupling a gap in r²SCAN is usually too narrow, unless the bands are inverted, so it needn't be nearer the real one than the gap without."], "caution": "Some of these results are doubtful; see the notes after them.", "values": {"electron_mass_mₑ": 0.19, "electron_masses_by_direction_mₑ": {"in the ab plane": 0.13, "along c": 5.1}, "electron_density_of_states_mass_mₑ": 0.38, "effective_density_of_conduction_states_at_300_K_per_cm3": 5.9e+18, "conduction_bottom_at": "Γ", "distance_to_the_next_conduction_band_eV": 0.17, "hole_mass_mₑ": 0.43, "hole_masses_by_direction_mₑ": {"in the ab plane": 0.31, "along c": 2.2}, "hole_density_of_states_mass_mₑ": 1.9, "effective_density_of_valence_states_at_300_K_per_cm3": 6.6e+19, "valence_top_at": "near k = (0.39, 0, 0.5)", "distance_to_the_next_valence_band_eV": 0.06}, "structure": {"origin_choice": 2, "cell": {"a": 4.094, "c": 10.139}, "sites": [["Ag", "2a", 0.75, 0.25, 0], ["Bi", "2c", 0.25, 0.25, 0.3823], ["O", "2b", 0.75, 0.25, 0.5], ["Te", "2c", 0.25, 0.25, 0.7968]], "relaxed_in": "r²SCAN", "starting_structure": "a calculated one, made by putting other elements into a structure from the Materials Project or the Crystallography Open Database and relaxing it with the learned potential PET-OMat"}, "ground_state": {"method": "r²SCAN", "program": "dft", "energy_above_hull_meV_per_atom": 13, "magnetic_order": "none"}, "notes_on_the_results": {"notes": ["Spin–orbit coupling may invert these bands, which would make these masses false."], "on_the_method": {"known_error": "Spin–orbit coupling takes much of this crystal's gap, so these masses can be far off, which our tests don't cover."}}, "run_times": {"this_property": ["r²SCAN single point with band energies (8 atoms, 128 k-points, bands at 40 k-points): 11 s on 4 vCPUs (AMD EPYC).", "r²SCAN single point with band energies, 5 runs (8 atoms, 128 k-points): from 7 s to 13 s (both of those: bands at 320 k-points) on 16 vCPUs (AMD EPYC), summing to 53 s.", "BoltzTraP2, band interpolation and Boltzmann transport (8 atoms, 4 bands, 672 irreducible k-points): 18 s on 4 vCPUs (AMD EPYC).", "Together these used 16 vCPU-minutes."]}}